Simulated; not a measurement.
{"formula": "Cr4ZnC2P", "space_group": "P-6m2", "property": "altermagnetism and spin splitting", "method": {"name": "r²SCAN", "program": "dft", "known_error": "Its classing of a given order agreed with a second analysis for all 137 antiferromagnets in our tests, so it is as sure as the calculated order and structure."}, "notes": ["The remaining notes are on the crystal's structure and ground state.", "r²SCAN puts the magnetic metals Cr, Fe and Co too low in energy beside many of their compounds, so one that has been made can seem unstable, most of all where that element is among its competing phases.", "r²SCAN can give a metal moments that are too large, or that the real one lacks, and can choose the wrong order."], "structure": {"cell": {"a": 3.024, "c": 11.654}, "sites": [["Cr", "2g", 0, 0, 0.357], ["Cr", "2h", "1/3", "2/3", 0.1805], ["Zn", "1a", 0, 0, 0], ["C", "2i", "2/3", "1/3", 0.2632], ["P", "1d", "1/3", "2/3", 0.5]], "relaxed_in": "r²SCAN", "starting_structure": "a calculated one from the Open Quantum Materials Database"}, "values": {"is_altermagnet": false, "largest_spin_moment_within_a_sphere_μB": 1.89, "best_other_order_less_best_altermagnet_meV_per_magnetic_atom": -20}, "ground_state": {"method": "r²SCAN", "program": "dft", "energy_above_hull_meV_per_atom": 93, "magnetic_order": "antiferromagnetic"}, "notes_on_the_results": {"notes": ["In the calculated order, spins are opposed in all of the Cr1–Cr2 pairs at 2.70 Å and in none of the Cr1–Cr1 pairs at 3.02 Å. An element's sites are numbered as they come in the structure. The real crystal's pattern can be another.", "It isn't an altermagnet, since a translation takes one spin's atoms to the other's, which makes the two spins' bands the same at every k-point. Of the orders that were searched, the best altermagnet lies 20 meV per Cr higher. That compares the best order of each sort on the structure and k-points of the search's rougher runs, and so leaves out what each gains by relaxing."]}}